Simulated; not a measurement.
{"formula": "Cu2MoS4", "space_group": "P-42m", "property": "infrared spectrum", "method": {"name": "r²SCAN+rVV10, from the harmonic vibrations at Γ and the Born charges, with the response to a field in r²SCAN", "program": "dft", "known_error": "In our tests of r²SCAN on 200 measured infrared and Raman lines of 41 crystals, half of the frequencies were within 1.6% and nine in ten within 7%, soft ones worst, but no intensity was compared with a measurement."}, "notes": ["By symmetry, the optical modes are 2A1 + B1, seen in Raman spectra alone; 3B2 + 5E, seen in both Raman and infrared spectra; and 2A2, seen in neither.", "Only a few kinds of bond are examined in naming a mode's motion, so it may also stretch others.", "The lines are at their harmonic, transverse frequencies. Stability away from Γ wasn't calculated. Intensities are areas, averaged over directions and for a mole of the formula as it's written. A relative one has the largest as 100, and is null where symmetry forbids the line. Brackets give the direction of the field that is absorbed. Only the main shares of the kinetic energy are given.", "The remaining notes are on the crystal's structure and ground state.", "r²SCAN+rVV10 puts Cu's and Ag's filled d levels too high, so such a compound's gap is typically 0.6 to 1.1 eV too narrow, and can close."], "structure": {"cell": {"a": 5.36, "c": 5.166}, "sites": [["Cu", "2e", 0.5, 0, 0], ["Mo", "1a", 0, 0, 0], ["S", "4n", 0.2404, 0.2404, 0.2494]], "relaxed_in": "r²SCAN+rVV10", "starting_structure": "a calculated one from the Alexandria database"}, "values": {"infrared_active_lines": 8, "strongest_line_cm-1": 458, "its_intensity_km_per_mol": 489, "total_intensity_km_per_mol": 596, "highest_polar_longitudinal_frequency_cm-1": 471, "lines": [{"frequency_cm-1": 98, "symmetry": "A2", "relative_intensity": null, "raman_active": false, "kinetic_energy": "Cu 82%, S 18%"}, {"frequency_cm-1": 107, "symmetry": "E (⊥ c)", "relative_intensity": 0, "raman_active": true, "kinetic_energy": "Cu 62%, S 31%"}, {"frequency_cm-1": 117, "symmetry": "B2 (∥ c)", "relative_intensity": 1, "raman_active": true, "kinetic_energy": "Mo 42%, S 34%, Cu 24%"}, {"frequency_cm-1": 204, "symmetry": "E (⊥ c)", "relative_intensity": 0, "raman_active": true, "kinetic_energy": "S 54%, Cu 45%", "motion": "stretches Cu–S"}, {"frequency_cm-1": 217, "symmetry": "B2 (∥ c)", "relative_intensity": 0, "raman_active": true, "kinetic_energy": "S 60%, Cu 38%", "motion": "stretches Cu–S"}, {"frequency_cm-1": 223, "symmetry": "E (⊥ c)", "relative_intensity": 0, "raman_active": true, "kinetic_energy": "Cu 41%, S 33%, Mo 26%"}, {"frequency_cm-1": 234, "symmetry": "A1", "relative_intensity": null, "raman_active": true, "kinetic_energy": "S 100%"}, {"frequency_cm-1": 261, "symmetry": "A2", "relative_intensity": null, "raman_active": false, "kinetic_energy": "S 82%, Cu 18%", "motion": "stretches Cu–S"}, {"frequency_cm-1": 280, "symmetry": "E (⊥ c)", "relative_intensity": 0, "raman_active": true, "kinetic_energy": "S 81%", "motion": "stretches Cu–S"}, {"frequency_cm-1": 305, "symmetry": "B1", "relative_intensity": null, "raman_active": true, "kinetic_energy": "S 100%", "motion": "stretches Cu–S"}, {"frequency_cm-1": 443, "symmetry": "A1", "relative_intensity": null, "raman_active": true, "kinetic_energy": "S 100%", "motion": "stretches Mo–S"}, {"frequency_cm-1": 454, "symmetry": "B2 (∥ c)", "relative_intensity": 18, "raman_active": true, "kinetic_energy": "S 69%, Mo 29%", "motion": "stretches Mo–S"}, {"frequency_cm-1": 458, "symmetry": "E (⊥ c)", "relative_intensity": 100, "raman_active": true, "kinetic_energy": "S 64%, Mo 33%", "motion": "stretches Mo–S"}]}, "ground_state": {"method": "r²SCAN+rVV10", "program": "dft", "energy_above_hull_meV_per_atom": 75, "magnetic_order": "none"}, "notes_on_the_results": {"notes": ["The Born charges, as means over directions and each element's atoms, are 0.02 for Cu, 2.10 for Mo and −0.54 for S. A line's dipole needn't follow from the mean Born charges, since their principal values run from −0.55 to 0.38 for Cu, from 1.21 to 2.55 for Mo and from −1.83 to 0.25 for S.", "The remaining notes are on the crystal's structure and ground state.", "Another structure of this formula, one built by analogy with a form of Cu₂WS₄, in space group I-42m, lies 7 meV per atom below the crystal."]}, "run_times": {"this_property": ["r²SCAN+rVV10 finite-difference Γ-point phonons with their ground state (7 atoms, 96 k-points): 15 s on 16 vCPUs (AMD EPYC).", "r²SCAN DFPT permittivity and Born charges with their ground state (7 atoms, 96 k-points, further k-points of its own for the field's response): 29 s on 4 vCPUs (AMD EPYC).", "Together these used 5.9 vCPU-minutes."]}}